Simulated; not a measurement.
{"formula": "Sc3AsTe", "space_group": "P2_1/m", "property": "orbital make-up of the electronic states", "method": {"name": "r²SCAN, with Löwdin's projections of the states", "program": "our DFT code", "known_error": "In our tests on 61 crystals, our DFT code and VASP agreed within 0.05 eV on a centre and 1 point on a share nine times in ten, but another choice of orbitals often changes a share by 10 to 60% of itself, and typically moves a centre by 0.1 eV, or by 0.3 for an early metal's d and 0.7 for a metal's p."}, "notes": ["Our DFT code projects the states on free atoms' orbitals, made orthogonal by Löwdin's method, and our own script averages over energy, so counts and shares are approximate.", "A shell's centre is the mean energy of the middle 80% of its filled states, over all its element's atoms, and its marks are the means around their 10% and 90% points. Its count includes its share of the bonds, so a formally empty shell has one too.", "Energies are from the Fermi level, and states are counted down to −17 eV. A shell may have gaps between its marks, so its centre is a mean and needn't be a level. Weight in a distant band can pull a mark far out, and the centre too.", "Densities of states are of both spins, and are converged to about 5%, except beside narrow peaks and in dips. Those at the Fermi level are averaged over about 0.1 eV, so beside a steep edge they take in its tail.", "The rest of the states lies in shells that aren't named, such as most elements' outer s, or in no orbital, as between the atoms. Most metals' empty p shells aren't projected on, so their neighbours' counts and shares take in part of that weight.", "The d shell of Sc is wide enough to take in part of the neighbours' states, so its weight in the filled states and at the Fermi level can be too high.", "These states are calculated without spin–orbit coupling, which would split Te 5p."], "caution": "The crystal's structure or ground state is in some doubt; see the notes after the results.", "structure": {"cell": {"a": 6.461, "b": 3.988, "c": 8.858, "beta": 95.59}, "sites": [["Sc", "2e", 0.0176, 0.25, 0.1686], ["Sc", "2e", 0.5234, 0.25, 0.1706], ["Sc", "2e", 0.6881, 0.25, 0.5846], ["As", "2e", 0.7394, 0.25, 0.9176], ["Te", "2e", 0.2081, 0.25, 0.6515]], "relaxed_in": "r²SCAN", "starting_structure": "a calculated one from the Alexandria database"}, "values": {"filled_shells": {"Sc 3d": {"electrons_per_atom": 1.9, "centre_eV": -2.0, "lower_mark_eV": -6.4, "upper_mark_eV": -0.3}, "As 4s": {"electrons_per_atom": 1.6, "centre_eV": -11.66, "lower_mark_eV": -12.0, "upper_mark_eV": -10.8}, "As 4p": {"electrons_per_atom": 4.1, "centre_eV": -3.59, "lower_mark_eV": -5.1, "upper_mark_eV": -2.7}, "Te 5s": {"electrons_per_atom": 1.7, "centre_eV": -12.73, "lower_mark_eV": -13.1, "upper_mark_eV": -11.6}, "Te 5p": {"electrons_per_atom": 4.6, "centre_eV": -4.44, "lower_mark_eV": -5.8, "upper_mark_eV": -3.0}}, "states_at_the_fermi_level_per_eV_per_atom": 0.54, "mean_states_per_eV_per_atom_in_ranges_from_the_fermi_level": {"−1.5 to 0 eV": 0.53, "−0.3 to 0 eV": 0.45, "0 to 0.3 eV": 0.7, "0 to 1.5 eV": 0.97}, "shares_at_the_fermi_level_percent": {"Sc 3d": 88, "As 4p": 2, "Te 5p": 1, "the rest": 9}, "states_at_the_fermi_level_per_eV_per_atom_of_its_element": {"Sc 3d": 0.79, "As 4s": 0.003, "As 4p": 0.043, "Te 5s": 0.004, "Te 5p": 0.039}}, "ground_state": {"method": "r²SCAN", "program": "our DFT code", "energy_above_hull_meV_per_atom": 66, "magnetic_order": "antiferromagnetic", "kind_of_order_is_decided_in_this_method": false}, "notes_on_the_results": {"notes": ["Within 1.5 eV of the Fermi level the density of states, per eV and atom and averaged over about 0.1 eV, is highest (1.40) at +1.45 eV. Unaveraged, it is under 0.002, as in a gap or a very light band, from about −2.23 to −1.43 eV.", "The remaining notes are on the crystal's structure and ground state.", "The magnetic order is undecided, since the lowest states are too close to rank with confidence. DFT often gives a metal weak moments that the real one lacks, so this one's may not be real."]}, "run_times": {"this_property": ["Our DFT code, r²SCAN single point with density of states (20 atoms, 108 k-points, 680-point k-mesh for the density of states, spin-polarised): 2.2 min on 16 vCPUs (AMD EPYC)."]}}